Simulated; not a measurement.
{"formula": "CoNi4Pt3", "space_group": "C2/m", "property": "plasma frequency and Fermi velocity", "method": {"name": "r²SCAN", "program": "The DFT code and BoltzTraP2 26.3.1", "known_error": "In our tests on 28 metals, its plasma frequencies missed the measured ones by 13% in the median and were mostly too high, most of all in the magnets Fe and FeSn, at 1.7 and 2.6 times the measured."}, "notes": ["BoltzTraP2 interpolated the bands from 13150 irreducible k-points. The sums over the Fermi surface are at 300 K, without spin–orbit coupling. The plasma frequency is Drude's, unscreened. All electrons are taken to have one mean free path λ, which isn't calculated. Correlations that make electrons heavier are left out.", "These are the figures of the magnetic order that is given, and can change much with that order.", "The remaining notes are on the crystal's structure and ground state.", "r²SCAN puts the magnetic metals Cr, Fe and Co too low in energy beside many of their compounds, so one that has been made can seem unstable, most of all where that element is among its competing phases.", "r²SCAN can give a metal moments that are too large, or that the real one lacks, and can choose the wrong order."], "structure": {"cell": {"a": 16.758, "b": 2.663, "c": 4.59, "beta": 95.16}, "sites": [["Co", "2a", 0, 0, 0], ["Ni", "4i", 0.1219, 0, 0.3608], ["Ni", "4i", 0.3792, 0, 0.1147], ["Pt", "2d", 0, 0.5, 0.5], ["Pt", "4i", 0.2502, 0, 0.7496]], "relaxed_in": "r²SCAN", "starting_structure": "a calculated one from the Alexandria database"}, "values": {"plasma_frequency_eV": 5.75, "rms_fermi_velocity_1e5_m_per_s": 4.88, "resistivity_times_mean_free_path_1e-16_ohm_m2": 8.95, "lowest_plasma_frequency_eV": 4.57, "highest_plasma_frequency_eV": 6.7, "resistivity_times_mean_free_path_along_best_axis_1e-16_ohm_m2": 6.54, "resistivity_times_mean_free_path_along_worst_axis_1e-16_ohm_m2": 13.5, "spin_polarisation_of_current_percent": 38}, "ground_state": {"method": "r²SCAN", "program": "dft", "energy_above_hull_meV_per_atom": 55, "magnetic_order": "ferromagnetic"}, "notes_on_the_results": {"notes": ["The plasma frequency is 6.70 eV along b, 5.78 at 14° from c and 4.57 at 14° from the normal to the bc plane, with a root mean square of 5.75.", "The resistivity times λ is 6.54 × 10⁻¹⁶ Ω m² along b, 9.23 at 25° from c and 13.5 at 15° from [101], with a harmonic mean of 8.95.", "The mean plasma frequency is 4.78 eV for the majority spin and 3.19 eV for the minority spin, which add in squares. In these sums the two spins have 0.15 and 0.53 states per eV and atom, with root-mean-square velocities of 8.66 and 3.07 × 10⁵ m/s. With one relaxation time, the current's spin polarisation is 38%, in favour of the majority spin."]}, "run_times": {"this_property": ["r²SCAN single point with band energies, 49 runs (8 atoms, 960 k-points, spin-polarised): from 24 s to 1.9 min (both of those: bands at 470 k-points) on 16 vCPUs, summing to 47 min.", "BoltzTraP2, band interpolation and Boltzmann transport, 3 runs (8 atoms, 23 bands): from 41 s (1,656 irreducible k-points) to 57 s (520 irreducible k-points) on 4 vCPUs (AMD EPYC), summing to 2.5 min.", "BoltzTraP2, band interpolation and Boltzmann transport, 2 runs (8 atoms, 23 bands): 84 s (4,648 irreducible k-points) and 8.8 min (13,150 irreducible k-points) on 32 vCPUs (AMD EPYC).", "Together these used 18 vCPU-hours."]}}